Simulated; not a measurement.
{"formula": "Co3Ni", "space_group": "C2/m", "property": "magnetic moments under pressure", "method": {"name": "r²SCAN, from cells of slightly less and more volume with the shape and atoms relaxed, at 0 K", "program": "dft", "known_error": "In our tests of r²SCAN on three strongly magnetic metals, the net moment's fall with pressure was within 12% of the measured one in two of them, but three times too small in YFe₂, and in 29 crystals whose d ln m/d ln V was 1 or more, another meta-GGA found no magnetic order in half, and typically differed by a factor of two in the rest."}, "notes": ["The remaining notes are on the crystal's structure and ground state.", "r²SCAN puts the magnetic metals Cr, Fe and Co too low in energy beside many of their compounds, so one that has been made can seem unstable, most of all where that element is among its competing phases.", "r²SCAN can give a metal moments that are too large, or that the real one lacks, and can choose the wrong order."], "caution": "The crystal's structure or ground state is in some doubt; see the notes after the results.", "structure": {"cell": {"a": 8.224, "b": 2.473, "c": 4.276, "beta": 100.73}, "sites": [["Co", "2a", 0, 0, 0], ["Co", "4i", 0.251, 0, 0.7517], ["Ni", "2d", 0, 0.5, 0.5]], "relaxed_in": "r²SCAN", "starting_structure": "a calculated one from the Alexandria database"}, "values": {"log_moment_slope_with_log_volume": 0.51, "hydrostatic_bulk_modulus_GPa": 216}, "ground_state": {"method": "r²SCAN", "program": "dft", "energy_above_hull_meV_per_atom": 41, "magnetic_order": "ferromagnetic"}, "notes_on_the_results": {"notes": ["With 2% less and more volume (steps of 0.02 in ln V), and the shape and atoms relaxed, in the same magnetic order, the pressure changes by +4.54 and −4.11 GPa, which is a bulk modulus of 216 GPa. Each 1% of volume changes a by 0.35%, b by 0.35% and c by 0.31%, and the angles too.", "The integral of the spin density's size, which is 1.80 μB per atom, changes by −1.02% when squeezed and by +1.01% when stretched, so d ln m/d ln V is 0.51. The net moment changes by −0.057 and +0.058 μB per formula unit.", "The remaining notes are on the crystal's structure and ground state.", "The crystal lies 41 meV per atom above another structure of this formula, one from the Materials Project in space group P6_3/mmc."]}, "run_times": {"this_property": ["r²SCAN relaxation in a fixed cell, 9 runs (4 atoms, 5,120 k-points, spin-polarised): from 44 s (1 step) to 2.5 min (3 steps) on 16 vCPUs (Intel Xeon), summing to 11 min."]}}